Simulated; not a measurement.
{"formula": "Hf4AlSnC2", "space_group": "P-6m2", "property": "optical response and colour of a metal", "method": {"name": "r²SCAN", "program": "dft", "known_error": "In our tests on 21 metals, its reflectance near 633 nm missed the measured one by 4 percentage points in the median, but by 19 to 28 in copper, TiN and AuAl₂, and in an earlier test by 38 in VN."}, "notes": ["The spectrum is that of independent particles, without local fields or spin–orbit coupling. The free electrons' damping isn't calculated, but taken as 0.1 eV. The transitions between bands are smeared by 0.1 eV, and their lifetimes, which would smooth peaks and dips, are left out.", "A reflectance is a flat surface's at normal incidence, and the colour is that of its mirror reflection in daylight. They and ε are means over polarisations. The film is free-standing and has that mean ε, and the sunlight is AM1.5G. The sphere is far smaller than the wavelength, and a value for a range is a mean over photon energy.", "The lowest plasmon is taken as the first energy at which ε₁ rises through zero with an ε₂ under 2, or under 5 if that zero is sharp. The strongest peak of energy loss can lie far higher. Over 8 eV ε₁ often grazes zero, so the plasmon can be many eV wide, and another zero could have counted. Its energy hasn't been tested against measurement."], "structure": {"cell": {"a": 3.299, "c": 14.359}, "sites": [["Hf", "2g", 0, 0, 0.3329], ["Hf", "2h", "1/3", "2/3", 0.1608], ["Al", "1a", 0, 0, 0], ["Sn", "1d", "1/3", "2/3", 0.5], ["C", "2i", "2/3", "1/3", 0.2478]], "relaxed_in": "r²SCAN", "starting_structure": "a calculated one from the Open Quantum Materials Database"}, "values": {"unscreened_plasma_energy_of_free_electrons_eV": 4.26, "least_unscreened_plasma_energy_over_polarisations_eV": 3.12, "polarisation_of_plasmon_and_onset": "across c", "lowest_plasmon_eV": 17.62, "interband_onset_eV": null, "reflectance_percent": {"450 nm": 44, "550 nm": 44, "633 nm": 51, "650 nm": 52}, "permittivity_at_633_nm": {"ε1": 0.37, "ε2": 16}, "interband_ε2": {"0.5 eV": 35, "0.75 eV": 24, "1 eV": 28, "1.25 eV": 25, "1.5 eV": 20, "2 eV": 15, "3 eV": 13, "5 eV": 8.9}, "colour_CIELAB": {"L*": 73, "a*": 4, "b*": 1, "C*": 4}, "sunlight_absorbed_by_an_opaque_piece_percent": 47, "daylight_through_a_10_nm_film_percent": 31, "width_of_hyperbolic_range_eV": 0.0, "absorption_of_a_small_sphere_in_water_um2_per_um3": {"400 to 700 nm": 15, "700 to 1350 nm": 5.7}, "mean_interband_ε2_from_800_to_2500_nm": 26}, "ground_state": {"method": "r²SCAN", "program": "dft", "energy_above_hull_meV_per_atom": 25, "magnetic_order": "none"}, "notes_on_the_results": {"notes": ["The free electrons' plasma energy is 4.26 eV (4.7 across c and 3.1 along c). The plasmon is given for light polarised across c, where the crystal conducts best. That polarisation's ε₁ first rises through zero at 2.11 eV, but with an ε₂ of 13 that is too damped to count as a plasmon. The lowest zero that is sharp, or has little loss, is the plasmon at 17.62 eV.", "For light polarised across c, the ε₂ of the transitions between bands is already over 1 at 0.3 eV, the lowest energy that is looked at, so no onset is given. A clear window, in which it stays under 1 just above the plasmon, is looked for only where the plasmon lies under 5 eV.", "At 633 nm, by axis, ε is −1.9 + 15i across c and 5.0 + 20i along c.", "The absorption of a small sphere of it in water has no strong, clear peak between 0.5 and 5 eV, but rises to 58 μm² per μm³ by 5 eV. The sphere's plasmon needs ε₁ near −3.5 and a small ε₂.", "From 0.70 eV to 2.11 eV, ε₁ is negative for one polarisation and positive for another, and that is the widest of several such stretches. But to count as hyperbolic it has to be larger in size than ε₂ in both, and no such range is 0.05 eV wide. Within that stretch it comes nearest at 0.84 eV, where ε is −9.6 + 28i across c and 7.8 + 24i along c."]}, "run_times": {"this_property": ["r²SCAN single point with independent-particle optics (8 atoms, 507 k-points, 127 bands, k·p interpolation between the k-points): 78 s on 4 vCPUs (AMD EPYC)."]}}